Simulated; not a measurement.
{"formula": "CoFeF5", "space_group": "Immm", "property": "altermagnetism and spin splitting", "method": {"name": "r²SCAN+U (U = 2.3 eV on Co and 2.5 eV on Fe)", "program": "dft", "known_error": "Its classing of a given order agreed with a second analysis for all 137 antiferromagnets in our tests, so it is as sure as the calculated order and structure."}, "notes": ["These values belong to the calculated collinear order, which may well not be the real one, and another order would have others.", "The remaining notes are on the crystal's structure and ground state.", "In our tests on five chlorides and bromides, the gap in r²SCAN with a U was up to 1.5 eV too narrow. We have tested no fluoride, whose gap may be several eV too narrow.", "r²SCAN+U can choose the wrong magnetic order, or give one to a crystal that really has none."], "caution": "The crystal's structure or ground state is in some doubt; see the notes after the results.", "structure": {"cell": {"a": 3.742, "b": 6.35, "c": 7.683}, "sites": [["Co", "2a", 0, 0, 0], ["Fe", "2c", 0.5, 0.5, 0], ["F", "2d", 0.5, 0, 0.5], ["F", "4h", 0, 0.3074, 0.5], ["F", "4i", 0, 0, 0.2495]], "relaxed_in": "r²SCAN+U (U = 2.3 eV on Co and 2.5 eV on Fe)", "starting_structure": "a calculated one from the Alexandria database"}, "values": {"is_altermagnet": false, "largest_spin_moment_within_a_sphere_μB": 4.02}, "ground_state": {"method": "r²SCAN+U", "program": "dft", "energy_above_hull_meV_per_atom": 76, "magnetic_order": "antiferromagnetic"}, "notes_on_the_results": {"notes": ["In the calculated order, spins are opposed in half of the Co–Fe pairs at 3.69 Å and in all of the Co–Co pairs at 3.74 Å. The real crystal's pattern can be another.", "It isn't an altermagnet, since a translation takes one spin's atoms to the other's, which makes the two spins' bands the same at every k-point. None of the orders that were searched is one.", "The remaining notes are on the crystal's structure and ground state.", "In its magnetic order, a distortion strains the crystal by up to 1.5% and shifts atoms by up to 0.06 Å, which is averaged out in the structure that is given."]}}